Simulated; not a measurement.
{"formula": "Fe2CoGa", "space_group": "F-43m", "property": "relaxed structure and ground state", "method": {"name": "r²SCANh", "program": "dft", "in_general": "The crystal is relaxed with density functional theory in a plane-wave PAW code, using r²SCANh, a hybrid of r²SCAN with a tenth of exact exchange, with spin. DFT starts from a learned potential's guess (PET-MAD or PET-OMat) where that lies near the starting structure, and from the starting structure too where the guess goes far. A few collinear magnetic orders are tried wherever a moment survives, and the relaxation keeps the starting symmetry unless such an order lowers it. All this is at 0 K, for perfectly ordered crystals, without zero-point energy, spin–orbit coupling, a Hubbard U or long-range dispersion forces. Here r²SCAN relaxes each crystal first and searches its magnetic orders. r²SCANh then relaxes it again on a coarser k-mesh, and its energy is corrected to the usual mesh by the change that r²SCAN shows between the two. That leaves an error of about 2 meV per atom in an insulator, and up to 20 in a metal. Where both functionals give a crystal no moments and a gap of over 0.15 eV, and r²SCAN shows that the coarser mesh displaces its structure, that is corrected in the same way.", "caveats": ["In a magnetic alloy or element, r²SCANh has several states of the d orbitals, and one of lower symmetry may lie below this one. In our tests in HSE06 one did in four of eight such metals, by 0.04 to 0.21 eV per atom. Opposed spins can themselves lower the symmetry and reach such a state, so the difference between the two orders may be off by as much.", "The hcp Co that was compared keeps the crystal's symmetry. In our tests in HSE06, a state of its d orbitals with lower symmetry lay up to 0.11 eV per atom below that, though still above fcc Co."]}, "notes": ["In a magnetic alloy or element, r²SCANh has several states of the d orbitals, and one of lower symmetry may lie below this one. In our tests in HSE06 one did in four of eight such metals, by 0.04 to 0.21 eV per atom. Opposed spins can themselves lower the symmetry and reach such a state, so the difference between the two orders may be off by as much.", "r²SCANh began from r²SCAN's result, and ran on a coarser k-mesh. Its energy is corrected to the usual mesh by the change that r²SCAN shows between the two, which in a metal leaves it uncertain by 5 to 20 meV per atom.", "The hcp Co that was compared keeps the crystal's symmetry. In our tests in HSE06, a state of its d orbitals with lower symmetry lay up to 0.11 eV per atom below that, though still above fcc Co."], "structure": {"cell": {"a": 5.766}, "sites": [["Fe", "4a", 0, 0, 0], ["Fe", "4c", 0.25, 0.25, 0.25], ["Co", "4b", 0.5, 0.5, 0.5], ["Ga", "4d", 0.75, 0.75, 0.75]], "relaxed_in": "r²SCANh", "starting_structure": "a calculated one from the Materials Project", "before_relaxation": {"space_group": "F-43m", "cell": {"a": 5.711}, "sites": [["Fe", "4a", 0, 0, 0], ["Fe", "4c", 0.25, 0.25, 0.25], ["Co", "4b", 0.5, 0.5, 0.5], ["Ga", "4d", 0.75, 0.75, 0.75]]}}, "values": {"volume_Å3_per_atom": 11.98, "density_g_per_cm3": 8.33, "formation_energy_eV_per_atom": -0.082, "band_gap_eV": 0.0, "magnetic_order": "ferromagnetic", "net_spin_moment_μB_per_formula_unit": 7.07, "largest_atomic_spin_moment_μB": 2.98}, "notes_on_the_results": {"notes": ["Relaxed Fe₂CoGa: space group F-43m, 4 atoms in the primitive cell, 11.98 Å³ per atom, 8.33 g/cm³", "Neighbours: Fe1 has 4 Fe at 2.50 Å, 4 Ga at 2.50 Å and 6 Co at 2.88 Å. Fe2 has 4 Fe at 2.50 Å, 4 Co at 2.50 Å and 6 Ga at 2.88 Å. Co has 10 Fe (4 at 2.50 and 6 at 2.88 Å) and 4 Ga at 2.50 Å. Ga has 10 Fe (4 at 2.50 and 6 at 2.88 Å) and 4 Co at 2.50 Å.", "Formation energy: −0.082 eV per atom, from ferromagnetic bcc Fe (space group Im-3m), ferromagnetic fcc Co (space group Fm-3m; r²SCANh puts this form 136 meV per atom lower than hcp Co) and α-Ga (space group Cmce).", "Magnetism: ferromagnetic, with a net moment of 7.07 μB per formula unit (μ₀M = 1.718 T). The moments within atomic spheres, whose radii are about 0.4 of each atom's shortest bond and so grow with it, are Fe1 2.86, Fe2 2.98, Co 1.78, Ga −0.09 μB. r²SCAN searched the magnetic orders from 12 collinear starts, and its best with opposed spins was then relaxed in r²SCANh too. In r²SCANh that lies 61 meV per Fe or Co atom above parallel spins, give or take 27 on these k-meshes. In r²SCAN itself, the best order with opposed spins lies 104 meV per Fe or Co atom above parallel spins.", "r²SCAN had relaxed the crystal to 11.75 Å³ per atom.", "Band gap (r²SCANh): none, so it is a metal."]}, "run_times": {"this_calculation": ["The learned potential PET-OMat, first guess at the structure, which DFT may not use (4 atoms): 11 s on 4 vCPUs (AMD EPYC).", "r²SCAN single point, 12 runs: from 4 s (4 atoms, 6×6×6 k-mesh, spin-polarised) to 27 s (8 atoms, 432 k-points, spin-polarised, light settings) on 4 vCPUs, summing to 3.0 min.", "r²SCAN single point, 2 runs (16 atoms, spin-polarised): 14 s (216 k-points, light settings) and 22 s (432 k-points) on 16 vCPUs (AMD EPYC).", "r²SCAN relaxation (4 atoms, 9×9×9 k-mesh, spin-polarised, 6 steps): 12 s on 4 vCPUs (Intel Xeon 6975P-C).", "r²SCAN relaxation, 5 runs (spin-polarised): from 9 s (8 atoms, 500 k-points, 5 steps) to 50 s (16 atoms, 210 k-points, 7 steps) on 16 vCPUs, summing to 1.7 min.", "r²SCAN single point, 6 runs (spin-polarised, light settings): from 23 s to 2.5 min (both of those: 8 atoms, 432 k-points) on 4 vCPUs (Intel Xeon), summing to 7.6 min.", "r²SCANh single point, 6 runs (spin-polarised): from 55 s (4 atoms, 8×8×8 k-mesh) to 5.4 min (8 atoms, 256 k-points) on 16 vCPUs, summing to 15 min.", "r²SCANh relaxation, 2 runs (spin-polarised): 4.4 min (4 atoms, 8×8×8 k-mesh, 5 steps) and 16 min (8 atoms, 256 k-points, 6 steps) on 16 vCPUs.", "Together these used 11 vCPU-hours."]}}